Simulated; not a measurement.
{"formula": "CsPbI3", "space_group": "Pm-3m", "property": "electric field gradients and quadrupole couplings", "method": {"name": "r²SCAN+rVV10", "program": "dft", "known_error": "In our tests on 74 crystals, 83 quadrupole couplings of various elements lay typically 10% from the measured ones, and within 25% four times in five, though small ones can be far off."}, "notes": ["The gradients are for atoms at rest. Vzz is the tensor's principal value of largest size. A coupling is the size of eQVzz/h, for the isotope's tabulated quadrupole moment Q (Stone, IAEA, INDC(NDS)-0833, 2021).", "Spin–orbit coupling is left out, which can move the gradients at and beside Pb and I. In our tests it moved some heavy elements' by next to nothing, and Bi's in Bi₂Se₃ by over half.", "The remaining notes are on the crystal's structure and ground state.", "A real form can lie above another if it is made at high pressure or temperature. DFT can also misrank two forms, as r²SCAN puts rutile above anatase, and hcp Co above bcc.", "The ground state's two gaps alone don't show whether spin–orbit coupling has inverted the bands.", "Without spin–orbit coupling, the gap in r²SCAN+rVV10 of a compound of Pb, Bi or Po can be far wider than the real one, as it is in PbTe and Bi₂Te₃.", "With spin–orbit coupling a gap in r²SCAN+rVV10 is usually too narrow, unless the bands are inverted, so it needn't be nearer the real one than the gap without."], "values": {"sites": {"Cs": {"Vzz_1e21_V_per_m2": 0.0}, "Pb": {"Vzz_1e21_V_per_m2": 0.0}, "I": {"Vzz_1e21_V_per_m2": 32.5, "asymmetry": 0.0, "Vzz_axis": "along ⟨100⟩ (towards a neighbouring Pb)", "isotope": "127I", "quadrupole_coupling_size_MHz": 541, "highest_NQR_line_MHz": 162}}}, "structure": {"cell": {"a": 6.269}, "sites": [["Cs", "1a", 0, 0, 0], ["Pb", "1b", 0.5, 0.5, 0.5], ["I", "3c", 0, 0.5, 0.5]], "relaxed_in": "r²SCAN+rVV10", "starting_structure": "a calculated one from the Materials Project"}, "ground_state": {"method": "r²SCAN+rVV10", "program": "dft", "energy_above_hull_meV_per_atom": 59, "magnetic_order": "none"}, "notes_on_the_results": {"notes": ["Among the atoms of I, Vzz lies along 3 different directions.", "By Löwdin's projections, I's p orbital along the axis of Vzz holds 1.59 electrons, and the two across it 1.89 each on average. These counts move charge from anions to cations, so they compare only between sites with like neighbours, and to about 0.03 electron. In our tests such counts followed large changes of a gradient, but not always those of about 10%.", "The remaining notes are on the crystal's structure and ground state.", "The crystal lies 59 meV per atom above another structure of this formula, a measured one (COD 4127358) in space group Pnma."]}, "run_times": {"this_property": ["r²SCAN+rVV10 single point with electric field gradients (5 atoms, 256 k-points): 9 s on 4 vCPUs (AMD EPYC).", "r²SCAN+rVV10 single point (5 atoms, 256 k-points): 11 s on 4 vCPUs (AMD EPYC).", "Together these used 80 vCPU-seconds."]}}